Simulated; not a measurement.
{"formula": "RbAuSe", "space_group": "Cmcm", "property": "point defect", "of": {"defect": "Ba on Rb's site"}, "method": {"name": "r²SCAN+rVV10 supercell at one k-point, searched from several starting structures in PBEsol, corrected for its size, and set against HSE06's band edges", "program": "VASP 6.6.1, with our DFT code for the band edges and the permittivity, and pydefect 0.10.1 for the correction"}, "notes": ["Charges from +1 to −1 were calculated, in a supercell of 48 atoms whose images lie 12.6 Å apart. There, at one mean-value k-point, away from Γ, VASP relaxed twelve defect structures with PBEsol, and then, with r²SCAN+rVV10, the best at each charge that the defect held. A relaxation stops, often at its first step in the second functional, once it is predicted to gain under 4 meV more in the first or 8 meV in the second, and that gain is counted. One that runs out of steps may have up to 50 meV left. The size correction (after Kumagai and Oba) uses a static permittivity of 5.3 to 9.5 by axis.", "The remaining notes are on the crystal's structure and ground state.", "The gap in r²SCAN+rVV10 is typically 20 to 30% too narrow, by our tests.", "With spin–orbit coupling a gap in r²SCAN+rVV10 is usually too narrow, so it needn't be nearer the real one than the gap without."], "caution": "Some of these results are doubtful; see the notes after them.", "structure": {"cell": {"a": 6.719, "b": 8.348, "c": 6.688}, "sites": [["Rb", "4c", 0, 0.3686, 0.25], ["Au", "4a", 0, 0, 0], ["Se", "4c", 0, 0.788, 0.25]], "relaxed_in": "r²SCAN+rVV10", "starting_structure": "a measured one from the Crystallography Open Database"}, "values": {"host_band_gap_eV": 2.66, "stable_charges": null, "transition_levels": [{"charges": "+1/0", "above_valence_band_eV": null, "below_conduction_band_eV": null}, {"charges": "0/-1", "above_valence_band_eV": null, "below_conduction_band_eV": null}], "formation_energy_with_fermi_level_at_valence_band_top_eV": {"+1": 0.01, "0": null, "-1": 4.53}, "formation_energy_with_fermi_level_in_mid_gap_eV": null, "growth_for_these_energies": {"favours_the_defect": "most", "chemical_potentials_from_elements_at_0_K_eV": {"Ba": -4.47, "Rb": -2.13}, "in_equilibrium_with": ["elemental Au", "solid BaSe from the Materials Project"]}, "unpaired_electrons": {"+1": 0, "0": 1, "-1": 0}}, "ground_state": {"method": "r²SCAN+rVV10", "program": "our DFT code", "energy_above_hull_meV_per_atom": 0, "magnetic_order": "none"}, "notes_on_the_results": {"notes": ["Aligned by the mean electrostatic potential, HSE06's valence-band top lies 0.37 eV below r²SCAN+rVV10's, and its conduction-band bottom 0.19 eV above r²SCAN+rVV10's, whose gap is 2.10 eV with the supercell's settings. These values leave out spin–orbit coupling, which narrows the ground state's gap by 0.10 eV. Unless it is said below, a deep level stays put while those edges move, so its depth changes by that edge's shift.", "The charges' crossing (+1/−1) lies 2.26 eV above the valence-band top.", "At a charge of +1, it has 5 Se at 3.30 to 3.41 Å, 6 Au at 3.46 to 4.00 Å and 2 Rb at 4.15 Å, where Rb had 5 Se at 3.43 to 3.59 Å, 6 Au at 3.50 to 3.91 Å and 2 Rb at 4.00 Å. At a charge of −1, it has 4 Au at 3.10 to 3.50 Å, 5 Se at 3.30 to 3.69 Å and 1 Rb at 4.20 Å, where Rb had 5 Se at 3.43 to 3.59 Å, 6 Au at 3.50 to 3.91 Å and 2 Rb at 4.00 Å (of which 1 Rb is now 4.40 Å away and 2 Au are now 4.32 to 4.36 Å away), and lies 0.7 Å off the site, and one Au atom has moved 1.0 Å off its site. At a charge of 0 the defect has the localised electron. 37% of its orbital is on one Au, with 34% in all on two Se and 8% on one Ba nearby. The Au's 2 bonds to Se, of 2.44 Å, lengthen by between 0.20 and 0.32 Å. The angle between those two bonds closes from 179° to 153°.", "The following capture's numbers are only for information, and aren't settled, since the energy of one of its two charges isn't. At a charge of 0 the defect can capture a hole from the valence-band top, which frees 2.04 eV. The atoms then move, by 9.6 amu^½ Å in mass-weighted distance, and give 0.94 eV to phonons, so the emission peaks at 1.11 eV. Of that relaxation, 0.13 eV is the correction for the cell's size, mostly for the ions' polarisation beyond it. The motion and its forces are only those within the cell. By the forces that set off that motion, the phonons' mean energy is 14 meV, and so the Huang–Rhys factor is 66. That makes the band 0.27 eV wide at half its height in the cold, and 0.52 eV at 300 K. The two states' parabolas cross 0.33 eV up, which is the classical barrier to capture without light. Any error in HSE06's gap passes into these energies.", "At a charge of 0 the electron is loosely trapped. In our tests such ones came out up to 1.1 eV deeper than in HSE06, so that charge's energy and levels aren't settled. That charge may be the lowest in mid-gap, so the energy there isn't settled.", "These numbers aren't settled, and are only for information. The charges that came out stable are +1, 0 and −1. With the Fermi level at the valence-band top, the formation energy came out at 2.06 eV at a charge of 0. A localised carrier's energy is from an orbital of the distorted cell without it, and moves with its band edge from r²SCAN to HSE06. Counted from the valence-band top, the runs put the level (+1/0) at 2.04 eV and the level (0/−1) at 2.48 eV. In mid-gap the formation energy came out at 1.34 eV.", "Only the nearest neighbours are listed, so longer bonds may be left out. HSE06 often makes so wide a gap too narrow, by a few tenths of an eV or, in the widest, by over 2 eV, so levels may lie further from one edge or both than is given, and one just inside the true gap may be missed. The edges' error also passes into the formation energies of charged states, and of those with a shallow or localised carrier."], "on_the_method": {"known_error": "Twenty donors' levels were 0.15 eV from measured ones on average, but the seven deeper than 0.1 eV were 0.4 off and the worst 1.4; formation energies were 0.5 eV off for Schottky and Frenkel pairs, nearly all in halides, and a like calculation of neutral oxygen vacancies was 0.8 eV off."}}, "run_times": {"this_property": ["Our DFT code, r²SCAN single point, 2 runs (6 atoms): 6 s (60 k-points) and 6 s (192 k-points) on 4 vCPUs (AMD EPYC).", "Our DFT code, r²SCAN single point with band energies, 4 runs (6 atoms, 60 k-points): from 6 s to 8 s (both of those: bands at 16 k-points) on 4 vCPUs (AMD EPYC), summing to 29 s.", "Our DFT code, HSE06 single point with band energies (6 atoms, 64 k-points, bands at 3 k-points): 50 s on 16 vCPUs (AMD EPYC).", "Our DFT code, r²SCAN single point with band energies (6 atoms, 108 k-points, bands at 4 k-points): 8 s on 4 vCPUs (AMD EPYC).", "Our DFT code, r²SCAN DFPT Γ-point phonons, permittivity and Born charges with their ground state (6 atoms, 72 k-points, further k-points of its own for the field's response): 24 s on 16 vCPUs (AMD EPYC).", "pydefect, finite-size charge corrections, 19 runs: 2 to 3 s each on 4 vCPUs, summing to 47 s.", "Its runs, timed or not, include those on the perfect crystal, and any on an element, but not those behind its hull of competing phases."]}}